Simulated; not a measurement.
{"formula": "Li8CoO6", "space_group": "P6_3cm", "property": "band gap", "method": {"name": "HSE06, without phonons or spin–orbit coupling", "program": "dft", "known_error": "In our tests on 44 magnetic insulators of 3d metals, HSE06 missed the measured gap, mostly an edge of absorption, by 0.7 eV on average, and was usually too wide."}, "notes": ["The least direct gap is taken within one spin.", "Excitations within a partly filled d shell can absorb light far below this gap.", "The remaining notes are on the crystal's structure and ground state.", "r²SCAN+U can choose the wrong magnetic order, or give one to a crystal that really has none."], "caution": "The crystal's structure or ground state is in some doubt; see the notes after the results.", "values": {"band_gap_eV": 2.64, "gap_type": "indirect", "valence_top_at": "Γ", "conduction_bottom_at": "M", "least_direct_gap_eV": 2.68, "least_direct_gap_at": "Γ", "sizes_of_the_largest_moments_within_atomic_spheres_μB": {"Co": 3.08, "O": 0.37}}, "structure": {"cell": {"a": 5.475, "c": 10.711}, "sites": [["Li", "4b", "1/3", "2/3", 0], ["Li", "6c", 0.3135, 0, 0.139], ["Li", "6c", 0.3912, 0, 0.7788], ["Co", "2a", 0, 0, 0.4106], ["O", "2a", 0, 0, 0.2395], ["O", "4b", "1/3", "2/3", 0.1902], ["O", "6c", 0.3123, 0, 0.9575]], "relaxed_in": "r²SCAN+U (U = 2.3 eV on Co)", "starting_structure": "a calculated one from the Materials Project"}, "ground_state": {"method": "r²SCAN+U", "program": "dft", "energy_above_hull_meV_per_atom": 26, "band_gap_eV": 1.48, "magnetic_order": "ferromagnetic", "kind_of_order_is_decided_in_this_method": false}, "notes_on_the_results": {"notes": ["Both edges belong to the minority spin.", "The remaining notes are on the crystal's structure and ground state.", "Learned potentials relaxed some other structures of this formula and put them higher, and DFT didn't calculate them, so one may still be lower."]}, "run_times": {"this_property": ["HSE06 single point with band energies (30 atoms, 32 k-points, bands at 2 k-points, spin-polarised): 77 s on 16 vCPUs (AMD EPYC)."]}}